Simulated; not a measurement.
{"material": "amorphous La₅₆Al₄₄ oxide", "nominal_atomic_percent": {"Al": 17.6, "La": 22.4, "O": 60.0}, "how_its_cells_were_made": "The learned potential PET-MAD-S 1.6 cooled 6 melts of about 100 atoms (starting temperature 3500 to 4000 K) at 77 to 88 K/ps, with its pressure corrected to DFT's, to 45% of their starting temperature, and then to 300 K in a few ps. VASP, in r²SCAN+rVV10 without spin, then relaxed each glass's atoms and volume at 0 K. Springs kept the hot anions from pairing. So fast a quench leaves more disorder than a real glass has, and the composition may really crystallise or unmix.", "cell": "Number 4 of 6. One cell's values scatter about the glass's.", "atoms_in_the_cell": {"Al": 17, "La": 23, "O": 60}, "structure": {"method": "A learned potential's quench, last relaxed in r²SCAN+rVV10 by our DFT code.", "cubic_cell_side_angstrom": 11.466, "positions_angstrom": {"Al": [[9.09, 5.75, 1.48], [9.17, 5.36, 8.88], [6.02, 9.69, 4.73], [10.79, 8.92, 4.48], [3.22, 7.6, 0.54], [7.14, 5.63, 3.92], [7.56, 10.91, 0.41], [0.98, 9.12, 10.39], [0.37, 10.46, 7.52], [8.31, 10.03, 3.02], [5.36, 8.0, 2.95], [6.29, 3.77, 9.27], [2.2, 1.13, 7.13], [4.11, 5.59, 4.19], [6.45, 9.64, 9.44], [0.33, 7.07, 2.09], [1.66, 5.39, 4.18]], "La": [[3.4, 9.5, 8.5], [8.73, 8.38, 6.98], [10.16, 0.77, 5.08], [6.56, 1.63, 3.32], [7.17, 3.52, 6.3], [0.01, 3.38, 7.42], [0.42, 10.98, 1.99], [2.44, 9.25, 4.72], [0.22, 3.22, 2.08], [1.03, 6.9, 7.28], [6.12, 6.54, 10.54], [3.65, 3.89, 7.51], [9.3, 8.33, 11.01], [3.12, 1.58, 4.2], [9.14, 2.78, 11.04], [10.0, 5.42, 4.98], [4.03, 3.87, 0.94], [5.63, 0.51, 6.87], [1.15, 1.37, 10.37], [8.97, 0.4, 8.5], [5.5, 7.06, 6.87], [0.88, 5.57, 10.65], [4.18, 10.97, 1.28]], "O": [[10.54, 2.0, 9.24], [5.48, 11.3, 4.47], [8.81, 10.01, 1.35], [2.99, 4.35, 3.45], [5.69, 2.6, 8.14], [0.57, 1.55, 3.48], [8.38, 6.92, 9.02], [4.71, 5.14, 5.74], [6.64, 9.39, 6.32], [8.11, 9.71, 8.85], [8.02, 3.96, 8.9], [9.53, 4.05, 1.49], [1.64, 4.86, 8.54], [5.94, 3.89, 10.97], [0.49, 0.71, 7.09], [10.79, 7.63, 5.68], [8.58, 6.17, 3.1], [10.13, 5.43, 7.4], [0.17, 10.45, 4.62], [0.9, 5.05, 5.69], [2.2, 2.59, 6.15], [5.3, 10.85, 8.95], [10.28, 4.8, 10.13], [10.14, 10.24, 7.2], [7.14, 3.89, 3.96], [3.24, 11.35, 6.46], [6.73, 9.13, 3.16], [5.54, 6.22, 3.23], [4.29, 8.44, 1.67], [7.54, 6.1, 5.61], [11.32, 9.51, 0.16], [6.78, 9.47, 11.15], [0.35, 7.69, 9.54], [2.75, 6.75, 4.32], [7.93, 1.24, 6.56], [8.22, 0.58, 10.7], [1.43, 9.25, 6.88], [1.84, 3.54, 0.26], [5.58, 5.24, 8.53], [5.21, 2.32, 5.41], [4.34, 1.92, 2.22], [1.72, 6.93, 1.1], [2.72, 10.85, 3.12], [10.99, 1.6, 0.67], [10.5, 6.72, 0.98], [2.72, 8.78, 10.76], [4.76, 8.47, 4.57], [1.04, 10.47, 9.2], [3.34, 7.51, 7.32], [0.32, 8.47, 3.09], [7.94, 6.5, 0.41], [8.5, 0.27, 3.5], [9.96, 3.14, 5.62], [2.13, 0.08, 0.47], [9.1, 9.25, 4.35], [4.02, 6.13, 0.02], [6.4, 0.25, 1.41], [5.53, 8.21, 8.98], [2.68, 1.85, 8.64], [0.29, 5.58, 3.11]]}}, "density": {"method": "The volume that VASP's r²SCAN+rVV10 gave after the learned potential's quench.", "known_error": "It was 4% from the measured density (root mean square) in 45 oxide glasses and dense films.", "g_per_cm3": 5.08}, "thermal_conductivity": {"method": "Calculated by the harmonic theory of Allen and Feldman, in r²SCAN+rVV10 without spin, by our plane-wave PAW DFT code. That relaxed the cell's atoms again at its volume, to 0.003 eV/Å, and found its force constants by perturbation theory, at 500 eV and Γ. They were interpolated to 4×4×4 wavevectors, with the long-ranged forces of the Born charges. A mode's diffusivity sums its couplings to the others by the heat flux, and we gave that sum's delta function a Gaussian's standard deviation of 1 meV, which is four spacings of the lower half of the modes. The modes have Bose–Einstein statistics, and the structure is frozen at every temperature. Anharmonicity, the long free paths of sound waves, any electrons' heat and a film's interfaces are left out.", "known_error": "It usually reads low, and it failed its check on films. For about 55 bulk oxide glasses at room temperature, it gave a median 0.8 of the measured value, and 0.65 to 1.1 for eight in ten. About a quarter of those were measured as diffusivities, which we multiplied by our own heat capacities. For 19 oxide and nitride films the median was 0.8 too, but that range was 0.5 to 1.6, and it predicted the changes between one laboratory's films no better than assuming none. In–Zn and In–Ga–Zn oxides read 0.45 to 0.75, and no oxide of Hf or Zr could be checked. Other temperatures are nearly unchecked, and the cold values can be much lower still, as Si₃N₄'s was at 100 K.", "cautions": ["Some of these results are doubtful; see the notes after them."], "at_300_k_w_per_m_k": 0.756, "along_x_y_and_z_at_300_k_w_per_m_k": [0.804, 0.711, 0.754], "by_temperature_w_per_m_k": {"100 K": 0.406, "150 K": 0.546, "200 K": 0.643, "250 K": 0.71, "300 K": 0.756, "400 K": 0.814, "500 K": 0.845, "600 K": 0.865}, "notes_on_the_results": {"cautions": ["In this cell, some interpolated modes away from Γ are imaginary, and are left out."]}}, "dielectric_response": {"method": "Perturbation theory in r²SCAN+rVV10 by our DFT code, on a shifted 2×2×2 mesh, with the ions' part from the harmonic modes at Γ. One soft mode can dominate that part in a cell.", "known_error": "These weren't themselves checked against measurements. In 356 oxide cells both constants were a median 2% above those of a method in VASP, whose static constant erred by about 25% against measured oxides. That one was 1.6 to 1.8 times too high for five of nine films with much La or Zr, and only 0.4 to 0.6 of the four highest measured constants, those of Nb₂O₅, SrTa₂O₆, LaLuO₃ and a bismuth borate.", "electronic_dielectric_constant": 3.62, "static_dielectric_constant": 19.7, "mean_born_charges_e": {"Al": 2.63, "La": 3.96, "O": -2.26}}, "run_times": ["r²SCAN+rVV10 relaxation, perturbation theory with a field and Allen–Feldman sums in our DFT code (100 atoms): 612 s on 16 vCPUs (AMD EPYC)."]}